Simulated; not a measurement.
{"formula": "Ca2LaCu6", "space_group": "P6/mmm", "property": "plasma frequency and Fermi velocity", "method": {"name": "r²SCAN", "program": "The DFT code and BoltzTraP2 26.3.1", "known_error": "In our tests on 28 metals, its plasma frequencies missed the measured ones by 13% in the median and were mostly too high, most of all in the magnets Fe and FeSn, at 1.7 and 2.6 times the measured."}, "notes": ["BoltzTraP2 interpolated the bands from 629 irreducible k-points. The sums over the Fermi surface are at 300 K, without spin–orbit coupling. The plasma frequency is Drude's, unscreened. All electrons are taken to have one mean free path λ, which isn't calculated. Correlations that make electrons heavier are left out."], "structure": {"cell": {"a": 7.253, "c": 3.936}, "sites": [["Ca", "2c", "1/3", "2/3", 0], ["La", "1a", 0, 0, 0], ["Cu", "6k", 0.3343, 0, 0.5]], "relaxed_in": "r²SCAN", "starting_structure": "a calculated one from the Alexandria database"}, "values": {"plasma_frequency_eV": 4.67, "rms_fermi_velocity_1e5_m_per_s": 5.5, "resistivity_times_mean_free_path_1e-16_ohm_m2": 13.4, "lowest_plasma_frequency_eV": 4.0, "highest_plasma_frequency_eV": 4.97, "resistivity_times_mean_free_path_along_best_axis_1e-16_ohm_m2": 12.4, "resistivity_times_mean_free_path_along_worst_axis_1e-16_ohm_m2": 16.1}, "ground_state": {"method": "r²SCAN", "program": "dft", "energy_above_hull_meV_per_atom": 30, "magnetic_order": "none"}, "notes_on_the_results": {"notes": ["The plasma frequency is 4.97 eV in the ab plane and 4.00 along c, with a root mean square of 4.67. On their own k-mesh, these sums have 0.55 states per eV and atom at the Fermi level.", "The resistivity times λ is 12.4 × 10⁻¹⁶ Ω m² in the ab plane and 16.1 along c, with a harmonic mean of 13.4."]}, "run_times": {"this_property": ["r²SCAN single point with band energies, 2 runs (9 atoms, 360 k-points): 24 s (bands at 56 k-points) and 33 s (bands at 108 k-points) on 4 vCPUs (AMD EPYC).", "r²SCAN single point with band energies, 5 runs (9 atoms, 360 k-points): from 12 s (bands at 252 k-points) to 17 s (bands at 629 k-points) on 16 vCPUs (AMD EPYC), summing to 72 s.", "BoltzTraP2, band interpolation and Boltzmann transport, 4 runs (9 atoms, 5 bands): from 8 s (629 irreducible k-points) to 10 s (108 irreducible k-points) on 4 vCPUs (AMD EPYC), summing to 36 s.", "Together these used 25 vCPU-minutes."]}}